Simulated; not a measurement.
{"formula": "Y11Pt4Zn9", "space_group": "Cmmm", "property": "relaxed structure and formation energy", "method": {"name": "r²SCAN", "program": "dft", "known_error": "On alloys and other crystals with few anions or none in our tests, it missed measured formation enthalpies by 0.05 eV per atom and volumes by 1.5% on average. Its competing phases and elements may have used any of our builds. Put on one zero, their energies agreed within 0.13 meV per atom in nine of ten, but about one magnetic run in fifty ended in another state."}, "notes": ["The values with spin–orbit coupling rest on a further run, with no atom moved. All the others leave it out.", "The hull is built from a list of measured and predicted phases of these elements, in the same method. Most of those were relaxed by a learned potential and then loosely by DFT, which in a few left the potential's cell as it was.", "In our tests the cohesive energies of 22 transition metals missed by 0.4 eV per atom on average, and a compound carries its elements' errors in proportion.", "The states at the Fermi level are averaged over about 0.1 eV.", "A label such as Y1 counts that element's sites, in the structure's order.", "The formation energy is relative to hcp Y (ferromagnetic in r²SCAN, unlike the real metal; the moments lower that metal by about 40 meV per Y atom), fcc Pt and hcp Zn.", "Our list of phases has no other structure of this formula, so none was compared."], "structure": {"cell": {"a": 13.908, "b": 20.891, "c": 3.636}, "sites": [["Y", "2a", 0, 0, 0], ["Y", "4g", 0.2804, 0, 0], ["Y", "4i", 0, 0.1699, 0], ["Y", "4i", 0, 0.3628, 0], ["Y", "8p", 0.243, 0.1703, 0], ["Pt", "8q", 0.1484, 0.4042, 0.5], ["Zn", "2c", 0.5, 0, 0.5], ["Zn", "8q", 0.1057, 0.262, 0.5], ["Zn", "8q", 0.1326, 0.0763, 0.5]], "relaxed_in": "r²SCAN", "before_relaxation": {"source": "a guess, made by putting other elements into a known structure and scaling its cell", "space_group": "Cmmm", "cell": {"a": 13.965, "b": 21.094, "c": 3.592}, "sites": [["Y", "2a", 0, 0, 0], ["Y", "4g", 0.3014, 0, 0], ["Y", "4i", 0, 0.1679, 0], ["Y", "4i", 0, 0.372, 0], ["Y", "8p", 0.2436, 0.1699, 0], ["Pt", "8q", 0.1515, 0.4001, 0.5], ["Zn", "2c", 0.5, 0, 0.5], ["Zn", "8q", 0.1019, 0.2664, 0.5], ["Zn", "8q", 0.1459, 0.071, 0.5]]}}, "values": {"formation_energy_eV_per_atom": -0.688, "energy_above_hull_meV_per_atom": 48, "cohesive_energy_eV_per_atom": 4.08, "band_gap_eV": 0.0, "states_at_fermi_level_per_eV_per_atom": 0.67, "unenhanced_sommerfeld_coefficient_mJ_per_K2_per_mol_of_atoms": 1.58, "density_g_per_cm3": 7.38, "volume_Å3_per_atom": 22.01, "magnetic_order": "none", "formation_energy_with_spin_orbit_eV_per_atom": -0.679, "band_gap_with_spin_orbit_eV": 0.0, "states_at_fermi_level_with_spin_orbit_per_eV_per_atom": 0.66, "dimensions_of_bonding": 3, "is_polar": false, "nearest_neighbours_Å": {"Y–Pt": 2.83, "Pt–Zn": 2.88, "Zn–Zn": 2.94, "Y–Zn": 3.03}, "neighbours": {"Y1": "8 Zn at 3.04 Å and 4 Y (2 at 3.55 and 2 at 3.64 Å)", "Y2": "4 Pt at 2.88 Å, 6 Zn (4 at 3.17 and 2 at 3.55 Å) and 4 Y (2 at 3.59 and 2 at 3.64 Å)", "Y3": "8 Zn (4 at 3.03 and 4 at 3.24 Å) and 5 Y (2 at 3.38, 1 at 3.55 and 2 at 3.64 Å)", "Y4": "4 Pt at 2.88 Å, 6 Zn (4 at 3.15 and 2 at 3.39 Å) and 4 Y at 3.64 Å", "Y5": "2 Pt at 2.83 Å, 6 Zn (2 at 3.08, 2 at 3.12 and 2 at 3.26 Å) and 6 Y at 3.34 to 3.64 Å", "Pt": "6 Y (2 at 2.83 and 4 at 2.88 Å) and 3 Zn (1 at 2.88, 1 at 3.03 and 1 at 3.07 Å)", "Zn1": "4 Pt at 2.88 Å and 8 Y (4 at 3.39 and 4 at 3.55 Å)", "Zn2 and Zn3": "1 Zn at 2.94 to 3.19 Å, 8 Y at 3.03 to 3.26 Å and 1 Pt at 3.03 to 3.07 Å"}, "shortest_distances_of_other_pairs_Å": {"Pt–Pt": 3.64}, "lowest_mixture_of_other_formulas": [{"formula": "Y2PtZn", "space_group": "P2_1/m", "share_of_atoms": 0.5, "formation_energy_eV_per_atom": -0.884, "structure_is_from": "Alexandria"}, {"formula": "YZn2", "space_group": "Imma", "share_of_atoms": 0.375, "formation_energy_eV_per_atom": -0.453, "structure_is_by_analogy": true}, {"formula": "Y2Pt", "space_group": "Pnma", "share_of_atoms": 0.125, "formation_energy_eV_per_atom": -0.998, "structure_is_from": "the Materials Project"}], "energy_above_that_mixture_meV_per_atom": 48}, "notes_on_the_results": {"notes": ["DFT reaches this structure both by itself and after a learned potential has taken the relaxation's first steps. No distortion of lower symmetry was looked for, except any that an order of spins or orbitals brings, so the crystal may be unstable against one.", "No lower state came from starting with parallel spins."]}, "run_times": {"relaxation_and_ground_state": ["The learned potential PET-MAD, first guess at the structure, which DFT may not use (24 atoms): 16 s on 4 vCPUs (AMD EPYC).", "r²SCAN single point, 3 runs (24 atoms): from 33 s (64 k-points, light settings) to 69 s (20 k-points, spin-polarised) on 4 vCPUs (Intel Xeon), summing to 2.4 min.", "r²SCAN single point, 3 runs (24 atoms): from 24 s (64 k-points, spin-polarised, light settings) to 27 s (168 k-points) on 16 vCPUs (Intel Xeon), summing to 76 s.", "r²SCAN relaxation, 2 runs (24 atoms): 25 s (40 k-points, 7 steps) and 42 s (90 k-points, 6 steps) on 16 vCPUs (Intel Xeon).", "r²SCAN single point with band energies (24 atoms, 108 k-points, bands at 104 k-points): 63 s on 16 vCPUs (Intel Xeon).", "r²SCAN single point with density of states (24 atoms, 64 k-points, 512-point k-mesh for the density of states): 26 s on 16 vCPUs (Intel Xeon).", "r²SCAN+SOC single point with density of states (24 atoms, 64 k-points, 512-point k-mesh for the density of states): 2.2 min on 16 vCPUs (Intel Xeon).", "Together these used 1.8 vCPU-hours."]}}